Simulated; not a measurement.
{"formula": "NbBO4", "space_group": "I4_1/amd", "property": "surface energy and band edges", "of": {"face": "(1 1 2)", "termination": "O, with O at 0.70 Å and NbB at 1.10 Å beneath it as cut"}, "method": {"name": "r²SCAN on a slab, with HSE06 for the band edges that are marked so", "program": "dft", "known_error": "In our tests on ten faces, ionisation energies were on average 0.4 eV off in HSE06 and 0.8 in r²SCAN, and up to 1.1 and 1.7 too low (MgO), and seven faces' affinities 0.3 and 0.4 eV off on average, and up to 0.9 and 1.2; the surface energy is untested."}, "notes": ["The cut parts a slightly buckled plane of atoms, and a face that ends in the whole plane can have very different values.", "The cut breaks 8.7 B–O (1.47 Å) and 8.7 Nb–O (2.10 Å) bonds per nm², for the two new faces together.", "The slab is bare and stoichiometric. A learned potential (PET-OMat) chose its cut and starting positions, from which r²SCAN relaxed it, with its middle held. A reconstruction may have been missed.", "The remaining notes are on the crystal's structure and ground state.", "In a wide-gap oxide of Ti, V, Nb, Ta, Mo or W, the gap in r²SCAN is typically 0 to 15% below the measured edge of absorption, by our tests."], "structure": {"origin_choice": 2, "cell": {"a": 6.238, "c": 5.474}, "sites": [["Nb", "4a", 0, 0.75, 0.125], ["B", "4b", 0, 0.25, 0.375], ["O", "16h", 0, 0.0719, 0.2]], "relaxed_in": "r²SCAN", "starting_structure": "a measured one from the Crystallography Open Database", "slab": {"atoms": 96, "thickness_A": 18.6, "surface_cell": {"a": 5.19, "b": 8.82, "gamma": 90.0}}}, "values": {"surface_energy_J_per_m2": 0.97, "ionisation_energy_eV": 8.03, "electron_affinity_eV": 4.92, "ionisation_energy_hse06_eV": 8.88, "electron_affinity_hse06_eV": 4.64, "gap_at_face_eV": 3.11, "tensile_surface_stress_averaged_over_directions_N_per_m": 2.7, "outer_atoms_move_out_from_slab_middle_A": {"O": -0.04}}, "ground_state": {"method": "r²SCAN", "program": "dft", "energy_above_hull_meV_per_atom": 0, "magnetic_order": "none"}, "run_times": {"this_property": ["The learned potential PET-OMat, first guess at the structure, which DFT may not use (12 atoms): 9 s on 4 vCPUs (Intel Xeon).", "The learned potential PET-OMat, screening and relaxations of candidate slabs, 3 runs (at most 128 atoms): from 86 s (1 face) to 5.7 min (13 faces) on 16 vCPUs, summing to 10 min.", "r²SCAN relaxation in a fixed cell (36 atoms, 16 k-points, cell with vacuum, 6 steps): 34 s on 4 vCPUs (Intel Xeon 6975P-C).", "r²SCAN relaxation in a fixed cell, 5 runs (cell with vacuum): from 15 s (36 atoms, 16 k-points, 5 steps) to 32 s (96 atoms, 8 k-points, 6 steps) on 16 vCPUs (AMD EPYC), summing to 1.8 min.", "r²SCAN single point, 7 runs: from 5 s (12 atoms, 96 k-points) to 19 s (36 atoms, 9 k-points, cell with vacuum) on 4 vCPUs, summing to 97 s.", "r²SCAN single point, 5 runs (cell with vacuum): from 12 s (60 atoms, 6 k-points) to 27 s (96 atoms, 12 k-points) on 16 vCPUs (AMD EPYC), summing to 86 s.", "r²SCAN single point with band energies, 3 runs (cell with vacuum): from 26 s (60 atoms, 16 k-points, bands at 24 k-points) to 55 s (96 atoms, 12 k-points, bands at 22 k-points) on 16 vCPUs (AMD EPYC), summing to 1.9 min.", "r²SCAN single point with band energies, 2 runs (12 atoms, bands at 1 k-point): 5 s (45 k-points) and 6 s (4×4×4 k-mesh) on 4 vCPUs (AMD EPYC).", "HSE06 single point with band energies (12 atoms, 45 k-points, bands at 2 k-points): 6 s on 16 vCPUs (AMD EPYC).", "HSE06 single point, 3 runs (cell with vacuum): from 85 s (36 atoms, 9 k-points) to 8.9 min (60 atoms, 6 k-points) on 16 vCPUs (AMD EPYC), summing to 12 min.", "Together these used 7.4 vCPU-hours.", "These runs were for 3 cuts of its faces together."]}}